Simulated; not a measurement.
{"formula": "Ag5Cr2F12", "space_group": "C2/m", "property": "band gap", "method": {"name": "HSE06, without phonons or spin–orbit coupling", "program": "dft", "known_error": "In our tests on 44 magnetic insulators of 3d metals, HSE06 missed the measured gap, mostly an edge of absorption, by 0.7 eV on average, and was usually too wide."}, "notes": ["Whether the gap is direct is judged in the zone of the magnetic cell, which is twice as large as the crystal's primitive cell and folds its bands.", "The remaining notes are on the crystal's structure and ground state.", "r²SCAN+U can choose the wrong magnetic order, or give one to a crystal that really has none."], "values": {"band_gap_eV": 1.93, "gap_type": "indirect", "least_direct_gap_eV": 1.98, "sizes_of_the_largest_moments_within_atomic_spheres_μB": {"Cr": 2.39, "Ag": 0.56}}, "structure": {"cell": {"a": 12.905, "b": 6.003, "c": 7.413, "beta": 108.7}, "sites": [["Ag", "2a", 0, 0, 0], ["Ag", "4i", 0.3014, 0, 0.6885], ["Ag", "4i", 0.2879, 0, 0.1035], ["Cr", "4h", 0, 0.2507, 0.5], ["F", "4i", -0.005, 0, 0.3326], ["F", "4i", 0.5047, 0, 0.6722], ["F", "8j", 0.131, 0.2361, 0.0569], ["F", "8j", 0.153, 0.2606, 0.5739]], "relaxed_in": "r²SCAN+U (U = 1 eV on Cr)", "starting_structure": "a calculated one from the Alexandria database"}, "ground_state": {"method": "r²SCAN+U", "program": "dft", "energy_above_hull_meV_per_atom": 51, "band_gap_eV": 0.61, "magnetic_order": "antiferromagnetic"}, "run_times": {"this_property": ["HSE06 single point with band energies (38 atoms, 18 k-points, bands at 11 k-points, spin-polarised): 2.5 min on 32 vCPUs (AMD EPYC)."]}}